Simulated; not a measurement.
{"formula": "V6C5", "space_group": "P3_112", "property": "phonon spectrum", "method": {"name": "harmonic phonons by finite displacements in r²SCAN", "program": "The DFT code for the forces and phonopy 4.13 for the interpolation, with our own scripts for the force constants and sums", "known_error": "In our tests on crystals that r²SCAN makes metals without moments, the entropy at 298 K was typically 2% from the measured one and at worst 13% too low (13 crystals), the highest optical frequency at Γ, without any longitudinal shift, typically 4% and at worst 14% (14), and the zone's boundary wasn't tested."}, "notes": ["The force constants are from frozen waves at 4 distinct wavevectors, on a superlattice that is at least 10 Å across.", "The electrons are smeared by 0.15 eV, which weakens any anomaly that comes from the Fermi surface.", "The sums over the modes are given whether or not the crystal survives to each temperature, and leave out anharmonicity, thermal expansion and the electrons' part.", "The k-points can move a metal's low modes far: in our tests a denser mesh raised one by half in one metal, and made a large imaginary one real in another.", "An instability that the Fermi surface causes between the calculated wavevectors could be missed, as could a weak one to a uniform strain.", "The Debye temperature is that of a Debye spectrum with the same mean frequency, and can lie far from the usual one, which rests on the sound waves.", "The dispersion's lines are in the reciprocal axes of the conventional cell, and run from Γ up to the wave that doubles the primitive cell. A point with * is interpolated, which is least sure for the lowest branches, and can make a real mode imaginary. Only the lowest and the highest modes are listed, and … stands for the rest."], "caution": "The crystal's structure or ground state is in some doubt; see the notes after the results.", "structure": {"cell": {"a": 5.083, "c": 14.3}, "sites": [["V", "6c", 0.1357, 0.2475, 0.4094], ["V", "6c", 0.1108, 0.5843, 0.251], ["V", "6c", 0.4718, 0.2223, 0.2518], ["C", "3a", 0.1078, 0.8922, "1/3"], ["C", "3a", 0.4439, 0.5561, "1/3"], ["C", "3a", 0.7798, 0.2202, "1/3"], ["C", "3b", 0.446, 0.554, "5/6"], ["C", "3b", 0.7797, 0.2203, "5/6"]], "relaxed_in": "r²SCAN", "starting_structure": "a measured one from the Crystallography Open Database"}, "values": {"has_imaginary_modes": false, "highest_frequency_cm-1": 826, "optical_frequencies_at_gamma_cm-1": [127, 128, 128, 130, 197, 197, 223, 223, 224, 226, 237, 237, 245, 251, 251, 269, 269, 275, 275, 276, 278, 289, 292, 292, 301, 305, 305, 305, 307, 307, 311, 311, 312, 315, 317, 317, 339, 339, 347, 355, 355, 356, 360, 360, 363, 368, 368, 378, 383, 385, 385, 539, 543, 543, 564, 571, 571, 589, 591, 591, 594, 594, 600, 615, 615, 617, 618, 628, 628, 644, 651, 651, 666, 666, 682, 682, 682, 691, 697, 699, 699, 703, 707, 707, 718, 721, 721, 725, 725, 732, 736, 736, 742, 820, 820, 826], "frequencies_at_zone_boundary_cm-1": {"A": [67, 68, 68, 68, 108, 108, 164, 164, 203, 203, 232, 233, 238, 238, 245, 248, 248, 256, 261, 271, 271, 272, 280, 280, 289, 289, 300, 302, 302, 305, 305, 306, 309, 312, 312, 316, 316, 318, 325, 330, 334, 345, 345, 354, 356, 356, 364, 364, 368, 378, 378, 381, 381, 387, 540, 540, 545, 566, 566, 573, 589, 589, 590, 593, 598, 598, 613, 613, 618, 624, 624, 629, 644, 644, 658, 658, 677, 677, 681, 688, 688, 698, 698, 702, 706, 706, 709, 714, 718, 718, 723, 732, 732, 738, 739, 739, 818, 824, 824], "M": [176, 178, 190, 192, 198, 203, 203, 211, 214, 219, 223, 232, 235, 238, 240, 249, 254, 256, 260, 263, 268, 269, 275, 276, 276, 284, 285, 289, 289, 295, 295, 300, 302, 303, 309, 312, 314, 315, 326, 338, 338, 341, 343, 346, 350, 350, 353, 356, 357, 361, 363, 380, 383, 392, 538, 548, 550, 558, 559, 570, 573, 578, 584, 590, 598, 605, 608, 608, 609, 626, 629, 633, 636, 643, 647, 668, 673, 674, 677, 679, 683, 688, 694, 698, 708, 708, 710, 713, 714, 721, 726, 728, 736, 740, 742, 749, 820, 821, 825], "L": [181, 182, 184, 186, 200, 202, 203, 206, 218, 219, 226, 234, 236, 237, 241, 248, 251, 255, 261, 264, 266, 270, 271, 275, 281, 285, 285, 286, 293, 295, 296, 299, 300, 302, 309, 312, 315, 317, 325, 333, 340, 343, 346, 347, 347, 348, 353, 358, 359, 362, 363, 375, 386, 392, 538, 548, 549, 557, 559, 569, 573, 580, 583, 590, 596, 604, 606, 609, 609, 627, 628, 633, 639, 642, 647, 668, 671, 675, 676, 679, 680, 690, 696, 700, 704, 707, 711, 712, 713, 724, 727, 732, 733, 740, 741, 749, 820, 823, 824]}, "dispersion_cm-1": {"(ζ, 0, 0)": {"ζ = 0": [0, 0, 0, 127, 128, 128, 130, 197, 197, 223, 223, 224, 226, 237, 237, 245, 251, 251, 269, 269, 275, 275, 276, 278, "…", 732, 736, 736, 742, 820, 820, 826], "ζ = 1/4*": [100, 109, 152, 154, 156, 160, 160, 209, 212, 223, 227, 231, 234, 241, 249, 253, "…", 737, 743, 821, 821, 825], "ζ = 1/2": [176, 178, 190, 192, 198, 203, 203, 211, 214, 219, 223, 232, 235, 238, 240, "…", 742, 749, 820, 821, 825]}, "(ζ, ζ, 0)": {"ζ = 0": [0, 0, 0, 127, 128, 128, 130, 197, 197, 223, 223, 224, 226, 237, 237, 245, 251, 251, 269, 269, 275, 275, 276, 278, "…", 732, 736, 736, 742, 820, 820, 826], "ζ = 1/3*": [200, 201, 201, 204, 205, 207, 215, 216, 217, 221, 228, 231, 231, 236, 239, "…", 747, 753, 819, 820, 825], "ζ = 1/2": [176, 178, 190, 192, 198, 203, 203, 211, 214, 219, 223, 232, 235, 238, 240, "…", 742, 749, 820, 821, 825]}, "(0, 0, ζ)": {"ζ = 0": [0, 0, 0, 127, 128, 128, 130, 197, 197, 223, 223, 224, 226, 237, 237, 245, 251, 251, 269, 269, 275, 275, 276, 278, "…", 732, 736, 736, 742, 820, 820, 826], "ζ = 1/4*": [34, 34, 55, 99, 99, 152, 153, 156, 211, 212, 224, 231, 236, 237, 244, "…", 737, 741, 819, 822, 825], "ζ = 1/2": [67, 68, 68, 68, 108, 108, 164, 164, 203, 203, 232, 233, 239, 239, 245, 248, 248, 256, 261, 271, 271, 272, "…", 732, 732, 738, 739, 739, 818, 824, 824]}}, "density_of_states": {"bin_width_cm-1": 50, "percent_of_modes": [0, 0, 1, 4, 10, 16, 13, 9, 0, 0, 3, 8, 10, 9, 12, 0, 3]}, "mean_frequency_cm-1": 455, "mean_frequency_by_element_cm-1": {"V": 300, "C": 641}, "debye_temperature_of_the_mean_frequency_K": 873, "widest_gap_cm-1": 145, "branch_groups": [{"branches": 54, "range_cm-1": [0, 393], "kinetic_energy_percent": {"V": 96}}, {"branches": 42, "range_cm-1": [538, 753], "kinetic_energy_percent": {"C": 95}}, {"branches": 3, "range_cm-1": [818, 826], "kinetic_energy_percent": {"C": 95}}], "zero_point_energy_meV_per_atom": 84.6, "vibrational_free_energy_meV_per_atom": {"50 K": 85, "100 K": 84, "200 K": 80, "298 K": 69, "600 K": 5, "1000 K": -133}, "vibrational_entropy_J_per_K_mol_atoms": {"50 K": 0.2, "100 K": 1.7, "200 K": 7.2, "298 K": 13.0, "600 K": 26.9, "1000 K": 38.8}, "isochoric_heat_capacity_J_per_K_mol_atoms": {"50 K": 0.7, "100 K": 4.4, "200 K": 12.0, "298 K": 16.8, "600 K": 22.3, "1000 K": 23.9}, "isochoric_specific_heat_at_298_K_J_per_g_K": 0.506, "mean_on_site_force_constant_N_per_m": {"V": 301, "C": 301}, "rms_displacement_along_one_axis_at_298_K_Å": {"V": 0.05, "C": 0.057}, "rms_displacement_along_one_axis_at_0_K_Å": {"V": 0.035, "C": 0.049}, "rms_displacement_by_axis_at_298_K_Å": {"V": {"c": 0.05, "perpendicular to c": 0.05}, "C": {"c": 0.056, "perpendicular to c": 0.057}}}, "ground_state": {"method": "r²SCAN", "program": "dft", "energy_above_hull_meV_per_atom": 0, "magnetic_order": "none"}, "notes_on_the_results": {"notes": ["The zone's boundary is listed only where a wave doubles the cell. The softest mode there has 84% of its kinetic energy on V and 16% on C, and moves the atoms mostly perpendicular to c.", "The remaining notes are on the crystal's structure and ground state.", "Learned potentials relaxed some other structures of this formula and put them higher, and DFT didn't calculate them, so one may still be lower."]}, "run_times": {"this_property": ["r²SCAN single point, 158 runs: from 55 s (33 atoms, 216 k-points) to 9.1 min (66 atoms, 108 k-points) on 16 vCPUs, summing to 12 h.", "phonopy, phonon spectrum and thermal properties from given force constants (33 atoms): 3 s on 4 vCPUs (AMD EPYC).", "phonopy, phonon density of states from given force constants (33 atoms): 2 s on 4 vCPUs (AMD EPYC).", "phonopy, phonon dispersion from given force constants (33 atoms): 2 s on 4 vCPUs (AMD EPYC).", "Together these used 192 vCPU-hours."]}}